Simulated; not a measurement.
{"formula": "ZrS3", "space_group": "P2_1/m", "property": "relaxed structure and ground state", "method": {"name": "vdW-DF3-opt2", "program": "VASP 6.6.1", "in_general": "The crystal is relaxed with density functional theory in VASP, a plane-wave PAW code, using vdW-DF3-opt2, a nonlocal van der Waals functional, with spin. DFT starts from a learned potential's guess (PET-MAD or PET-OMat) where that lies near the starting structure, and from the starting structure too where the guess goes far. A few collinear magnetic orders are tried wherever a moment survives, and the relaxation keeps the starting symmetry unless such an order lowers it. All this is at 0 K, for perfectly ordered crystals, without zero-point energy, spin–orbit coupling or a Hubbard U. VASP gives the energies, forces and stresses, and our own optimiser moves the atoms and the cell, with the stress corrected for the finite cutoff."}, "structure": {"cell": {"a": 5.12, "b": 3.62, "c": 8.948, "beta": 97.14}, "sites": [["Zr", "2e", 0.2162, 0.25, 0.3441], ["S", "2e", 0.0296, 0.25, 0.83], ["S", "2e", 0.6217, 0.25, 0.8345], ["S", "2e", 0.7376, 0.25, 0.4445]], "relaxed_in": "vdW-DF3-opt2", "starting_structure": "a calculated one from the Materials Project", "before_relaxation": {"space_group": "P2_1/m", "cell": {"a": 5.178, "b": 3.652, "c": 9.198, "beta": 97.42}, "sites": [["Zr", "2e", 0.2152, 0.25, 0.3482], ["S", "2e", 0.0234, 0.25, 0.8238], ["S", "2e", 0.6257, 0.25, 0.8241], ["S", "2e", 0.7379, 0.25, 0.4472]]}}, "values": {"volume_Å3_per_atom": 20.57, "density_g_per_cm3": 3.78, "formation_energy_eV_per_atom": -1.338, "band_gap_eV": 1.03, "least_direct_gap_eV": 1.18, "magnetic_order": "none"}, "notes_on_the_results": {"notes": ["Relaxed ZrS₃: space group P2_1/m, 8 atoms in the primitive cell, 20.57 Å³ per atom, 3.78 g/cm³", "Neighbours: Zr has 8 S (4 at 2.61, 2 at 2.62 and 2 at 2.71 Å). S1 has 1 S at 2.09 Å and 2 Zr at 2.61 Å. S2 has 1 S at 2.09 Å and 2 Zr at 2.62 Å. S3 has 4 Zr (2 at 2.61 and 2 at 2.71 Å). The shortest Zr–Zr distance is 3.62 Å.", "The strongest bonds, judged by their lengths, form layers, and the shortest contact between those is S–S at 3.58 Å.", "Formation energy: −1.338 eV per atom, from hcp Zr (space group P6_3/mmc) and orthorhombic S₈ (space group Fddd).", "Magnetism: no moments survive from a start with parallel spins.", "Band gap (vdW-DF3-opt2): 1.03 eV, indirect, from a point near k = (0.2, 0, −0.04) to the zone-boundary point k = (0, 0, 0.5). The least direct gap is 1.18 eV, at a point near k = (0.07, 0, 0.19). Here k is in the reciprocal axes of the conventional cell."]}, "run_times": {"this_calculation": ["VASP, vdW-DF3-opt2 single point (8 atoms, 32 k-points, spin-polarised, light settings): 31 s on 16 vCPUs (Intel Xeon).", "The learned potential PET-OMat, finite-difference Hessian to precondition DFT's relaxation, 2 runs (8 atoms): 10 s each on 4 vCPUs (AMD EPYC).", "VASP, vdW-DF3-opt2 relaxation, 2 runs (8 atoms): 2.7 min (32 k-points, 6 steps) and 3.2 min (120 k-points, 3 steps) on 16 vCPUs (AMD EPYC).", "VASP, vdW-DF3-opt2 single point with band energies (8 atoms, 60 k-points, bands at 196 k-points): 1.8 min on 16 vCPUs (AMD EPYC).", "Together these used 2.2 vCPU-hours."]}}